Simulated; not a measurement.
{"material": "amorphous Zn₀.₉Zr₀.₁O₁.₁ on 4H-SiC", "family": "amorphous insulators on GaN and silicon carbide", "design": {"channel": "4H-SiC", "host": "Zn", "guest": "Zr", "share": 0.1, "nitrogen": 0}, "what": "one periodic stack of amorphous Zn₀.₉Zr₀.₁O₁.₁ and 4H-SiC(0001), with two interfaces", "formula": "Zn54Zr6C120H24O78Si120", "method": "Quenched from the melt with the learned potential PET-MAD, and partly relaxed in r²SCAN with the channel's inner planes held. The barriers use this stack's line-up, HSE06 edges for the channel, and dielectric-dependent PBE0 edges for the vibrating glass. The channel is two mirrored halves, whose backs are capped with hydrogen and face each other across a gap.", "check_against_measurements": {"summary": "Barriers for holes were compared with 18 photoemission values from three groups, mostly of simple oxides on GaN. A change of insulator within one group's values was 0.63 eV off, against 1.03 eV for predicting no change, but among the metal oxides alone it was hardly better than predicting no change. Barriers for electrons failed the same check (1.6 eV off, no better than no change), and oxynitrides, the interface's own dipole and the other properties are unchecked.", "properties": {"barrier for holes": {"bar": "missed, with an error in a change of 0.63 eV, where 0.5 was allowed and predicting no change gives 1.03", "least_change_taken_as_resolved": "0.65 eV"}}, "failed": {"barrier for electrons": "an error in a change of 1.63 eV, against a bar of 0.50 and 1.60 for predicting no change"}}, "known_limit": "Against 12 measured cases on GaN and SiC, ten of this method's conduction edges were within about 0.8 eV, as often high as low. MgO's was about 3 eV too low, and that of an oxide of Al and Ti 1.5 eV too high. So a change in the barrier for electrons between insulators was no better than predicting none.", "caveats": ["By our own rule, a cell is partly crystallised if its cations' strongest Bragg peak is over half a perfect crystal's. Glassy ones have 0.15 to 0.4 of it, and some lie between.", "The hybrid's gaps of these glasses can miss those of real films by about 2 eV either way. Silica's is 9.9 eV against a measured 8.9 (Afanas'ev and Stesmans, 2000), and MgO's barriers on GaN are 2.3 eV for holes and 0.1 for electrons, against a measured 1.2 and 2.8 (Supardan and colleagues, 2019)."], "quench_ps": 15.0, "partly_crystallised": false, "strongest_bragg_peak_of_the_cations": 0.226, "barriers_ev": {"electrons": -1.715, "holes": 1.893}, "r2scan_gap_at_one_k_point_ev": 1.237, "largest_force_left_ev_angstrom": 0.097, "structure_from_learned_potential": {"lattice_angstrom": [[9.228, 5.328, 0.0], [-9.228, 5.328, 0.0], [0.0, 0.0, 47.641]], "sites_fractional": [["Si", 0.0017, 0.5054, 0.577], ["Si", 0.1677, 0.8374, 0.5767], ["Si", 0.0005, 0.0061, 0.5747], ["Si", 0.1655, 0.3388, 0.5744], ["Si", 0.3361, 0.6728, 0.576], ["Si", 0.3341, 0.1702, 0.5746], ["Si", 0.5015, 0.5061, 0.575], ["Si", 0.6654, 0.8386, 0.5754], ["Si", 0.5001, 0.0051, 0.5766], ["Si", 0.6664, 0.3397, 0.5762], ["Si", 0.8344, 0.6701, 0.5751], ["Si", 0.8328, 0.1704, 0.5756], ["C", 0.168, 0.6712, 0.5628], ["C", 0.3335, 0.0028, 0.5625], ["C", 0.1674, 0.1716, 0.5619], ["C", 0.334, 0.5045, 0.5622], ["C", 0.5003, 0.839, 0.5623], ["C", 0.5002, 0.3379, 0.562], ["C", 0.6679, 0.6715, 0.5622], ["C", 0.8332, 0.0039, 0.5619], ["C", 0.6663, 0.1715, 0.5631], ["C", 0.8345, 0.5036, 0.5627], ["C", 0.0012, 0.8377, 0.5627], ["C", 0.9989, 0.3374, 0.5623], ["Si", 0.1669, 0.6675, 0.523], ["Si", 0.3334, 0.9999, 0.5227], ["Si", 0.1667, 0.1675, 0.5223], ["Si", 0.3334, 0.5008, 0.5225], ["Si", 0.4998, 0.8345, 0.5227], ["Si", 0.5001, 0.3341, 0.5224], ["Si", 0.6669, 0.6675, 0.5225], ["Si", 0.8331, 0.0005, 0.5224], ["Si", 0.6664, 0.1674, 0.523], ["Si", 0.8336, 0.5004, 0.5228], ["Si", 0.0003, 0.8339, 0.5227], ["Si", 0.9996, 0.3342, 0.5226], ["C", 0.1667, 0.5, 0.5093], ["C", 0.3333, 0.8333, 0.5093], ["C", 0.1667, 1.0, 0.5093], ["C", 0.3333, 0.3333, 0.5093], ["C", 0.5, 0.6667, 0.5093], ["C", 0.5, 0.1667, 0.5093], ["C", 0.6667, 0.5, 0.5093], ["C", 0.8333, 0.8333, 0.5093], ["C", 0.6667, 1.0, 0.5093], ["C", 0.8333, 0.3333, 0.5093], ["C", 0.0, 0.6667, 0.5093], ["C", 0.0, 0.1667, 0.5093], ["Si", 0.1667, 0.5, 0.4695], ["Si", 0.3333, 0.8333, 0.4695], ["Si", 0.1667, 1.0, 0.4695], ["Si", 0.3333, 0.3333, 0.4695], ["Si", 0.5, 0.6667, 0.4695], ["Si", 0.5, 0.1667, 0.4695], ["Si", 0.6667, 0.5, 0.4695], ["Si", 0.8333, 0.8333, 0.4695], ["Si", 0.6667, 1.0, 0.4695], ["Si", 0.8333, 0.3333, 0.4695], ["Si", 0.0, 0.6667, 0.4695], ["Si", 0.0, 0.1667, 0.4695], ["C", 0.1667, 0.6667, 0.4563], ["C", 0.3333, 0.0, 0.4563], ["C", 0.1667, 0.1667, 0.4563], ["C", 0.3333, 0.5, 0.4563], ["C", 0.5, 0.8333, 0.4563], ["C", 0.5, 0.3333, 0.4563], ["C", 0.6667, 0.6667, 0.4563], ["C", 0.8333, 0.0, 0.4563], ["C", 0.6667, 0.1667, 0.4563], ["C", 0.8333, 0.5, 0.4563], ["C", 0.0, 0.8333, 0.4563], ["C", 0.0, 0.3333, 0.4563], ["Si", 0.1667, 0.6667, 0.4167], ["Si", 0.3333, 0.0, 0.4167], ["Si", 0.1667, 0.1667, 0.4167], ["Si", 0.3333, 0.5, 0.4167], ["Si", 0.5, 0.8333, 0.4167], ["Si", 0.5, 0.3333, 0.4167], ["Si", 0.6667, 0.6667, 0.4167], ["Si", 0.8333, 0.0, 0.4167], ["Si", 0.6667, 0.1667, 0.4167], ["Si", 0.8333, 0.5, 0.4167], ["Si", 0.0, 0.8333, 0.4167], ["Si", 0.0, 0.3333, 0.4167], ["C", 1.0, 0.5, 0.4036], ["C", 0.1667, 0.8333, 0.4036], ["C", 0.0, 0.0, 0.4036], ["C", 0.1667, 0.3333, 0.4036], ["C", 0.3333, 0.6667, 0.4036], ["C", 0.3333, 0.1667, 0.4036], ["C", 0.5, 0.5, 0.4036], ["C", 0.6667, 0.8333, 0.4036], ["C", 0.5, 1.0, 0.4036], ["C", 0.6667, 0.3333, 0.4036], ["C", 0.8333, 0.6667, 0.4036], ["C", 0.8333, 0.1667, 0.4036], ["Si", 1.0, 0.5, 0.3638], ["Si", 0.1667, 0.8333, 0.3638], ["Si", 0.0, 0.0, 0.3638], ["Si", 0.1667, 0.3333, 0.3638], ["Si", 0.3333, 0.6667, 0.3638], ["Si", 0.3333, 0.1667, 0.3638], ["Si", 0.5, 0.5, 0.3638], ["Si", 0.6667, 0.8333, 0.3638], ["Si", 0.5, 1.0, 0.3638], ["Si", 0.6667, 0.3333, 0.3638], ["Si", 0.8333, 0.6667, 0.3638], ["Si", 0.8333, 0.1667, 0.3638], ["C", 0.1667, 0.6667, 0.3506], ["C", 0.3333, 0.0, 0.3506], ["C", 0.1667, 0.1667, 0.3506], ["C", 0.3333, 0.5, 0.3506], ["C", 0.5, 0.8333, 0.3506], ["C", 0.5, 0.3333, 0.3506], ["C", 0.6667, 0.6667, 0.3506], ["C", 0.8333, 0.0, 0.3506], ["C", 0.6667, 0.1667, 0.3506], ["C", 0.8333, 0.5, 0.3506], ["C", 0.0, 0.8333, 0.3506], ["C", 0.0, 0.3333, 0.3506], ["H", 0.1667, 0.6667, 0.3281], ["H", 0.3333, 0.0, 0.3281], ["H", 0.1667, 0.1667, 0.3281], ["H", 0.3333, 0.5, 0.3281], ["H", 0.5, 0.8333, 0.3281], ["H", 0.5, 0.3333, 0.3281], ["H", 0.6667, 0.6667, 0.3281], ["H", 0.8333, 0.0, 0.3281], ["H", 0.6667, 0.1667, 0.3281], ["H", 0.8333, 0.5, 0.3281], ["H", 0.0, 0.8333, 0.3281], ["H", 0.0, 0.3333, 0.3281], ["Si", 0.0019, 0.5051, 0.9988], ["Si", 0.1727, 0.8384, 0.0004], ["Si", 0.0006, 0.0004, 0.9997], ["Si", 0.1683, 0.336, 0.9997], ["Si", 0.3329, 0.6668, 0.999], ["Si", 0.3366, 0.1689, 0.0007], ["Si", 0.4996, 0.5016, 0.0001], ["Si", 0.6637, 0.8326, 0.9996], ["Si", 0.5026, 0.0016, 0.9996], ["Si", 0.6686, 0.3317, 0.0005], ["Si", 0.8332, 0.6674, 0.0007], ["Si", 0.8373, 0.1667, 0.9975], ["C", 0.168, 0.6687, 0.013], ["C", 0.3375, 0.003, 0.0137], ["C", 0.1673, 0.1677, 0.0129], ["C", 0.3339, 0.5013, 0.0133], ["C", 0.4987, 0.8335, 0.0128], ["C", 0.5026, 0.3358, 0.0133], ["C", 0.6671, 0.6677, 0.0134], ["C", 0.8336, 0.0002, 0.0123], ["C", 0.671, 0.1662, 0.0127], ["C", 0.8346, 0.5013, 0.013], ["C", 0.0017, 0.8343, 0.0129], ["C", 0.0002, 0.3357, 0.0118], ["Si", 0.1669, 0.6668, 0.0526], ["Si", 0.3342, 0.0004, 0.053], ["Si", 0.1666, 0.1669, 0.0527], ["Si", 0.3334, 0.5003, 0.0527], ["Si", 0.4995, 0.8332, 0.0525], ["Si", 0.5005, 0.3339, 0.0528], ["Si", 0.6667, 0.6669, 0.0528], ["Si", 0.8332, 0.0003, 0.0523], ["Si", 0.6678, 0.1663, 0.0525], ["Si", 0.8338, 0.5003, 0.0527], ["Si", 0.0002, 0.8335, 0.0527], ["Si", 0.9996, 0.3337, 0.0521], ["C", 0.1667, 0.5, 0.0659], ["C", 0.3333, 0.8333, 0.0659], ["C", 0.1667, 1.0, 0.0659], ["C", 0.3333, 0.3333, 0.0659], ["C", 0.5, 0.6667, 0.0659], ["C", 0.5, 0.1667, 0.0659], ["C", 0.6667, 0.5, 0.0659], ["C", 0.8333, 0.8333, 0.0659], ["C", 0.6667, 1.0, 0.0659], ["C", 0.8333, 0.3333, 0.0659], ["C", 0.0, 0.6667, 0.0659], ["C", 0.0, 0.1667, 0.0659], ["Si", 0.1667, 0.5, 0.1057], ["Si", 0.3333, 0.8333, 0.1057], ["Si", 0.1667, 1.0, 0.1057], ["Si", 0.3333, 0.3333, 0.1057], ["Si", 0.5, 0.6667, 0.1057], ["Si", 0.5, 0.1667, 0.1057], ["Si", 0.6667, 0.5, 0.1057], ["Si", 0.8333, 0.8333, 0.1057], ["Si", 0.6667, 1.0, 0.1057], ["Si", 0.8333, 0.3333, 0.1057], ["Si", 0.0, 0.6667, 0.1057], ["Si", 0.0, 0.1667, 0.1057], ["C", 0.1667, 0.6667, 0.1189], ["C", 0.3333, 0.0, 0.1189], ["C", 0.1667, 0.1667, 0.1189], ["C", 0.3333, 0.5, 0.1189], ["C", 0.5, 0.8333, 0.1189], ["C", 0.5, 0.3333, 0.1189], ["C", 0.6667, 0.6667, 0.1189], ["C", 0.8333, 0.0, 0.1189], ["C", 0.6667, 0.1667, 0.1189], ["C", 0.8333, 0.5, 0.1189], ["C", 0.0, 0.8333, 0.1189], ["C", 0.0, 0.3333, 0.1189], ["Si", 0.1667, 0.6667, 0.1586], ["Si", 0.3333, 0.0, 0.1586], ["Si", 0.1667, 0.1667, 0.1586], ["Si", 0.3333, 0.5, 0.1586], ["Si", 0.5, 0.8333, 0.1586], ["Si", 0.5, 0.3333, 0.1586], ["Si", 0.6667, 0.6667, 0.1586], ["Si", 0.8333, 0.0, 0.1586], ["Si", 0.6667, 0.1667, 0.1586], ["Si", 0.8333, 0.5, 0.1586], ["Si", 0.0, 0.8333, 0.1586], ["Si", 0.0, 0.3333, 0.1586], ["C", 1.0, 0.5, 0.1717], ["C", 0.1667, 0.8333, 0.1717], ["C", 0.0, 0.0, 0.1717], ["C", 0.1667, 0.3333, 0.1717], ["C", 0.3333, 0.6667, 0.1717], ["C", 0.3333, 0.1667, 0.1717], ["C", 0.5, 0.5, 0.1717], ["C", 0.6667, 0.8333, 0.1717], ["C", 0.5, 1.0, 0.1717], ["C", 0.6667, 0.3333, 0.1717], ["C", 0.8333, 0.6667, 0.1717], ["C", 0.8333, 0.1667, 0.1717], ["Si", 1.0, 0.5, 0.2114], ["Si", 0.1667, 0.8333, 0.2114], ["Si", 0.0, 0.0, 0.2114], ["Si", 0.1667, 0.3333, 0.2114], ["Si", 0.3333, 0.6667, 0.2114], ["Si", 0.3333, 0.1667, 0.2114], ["Si", 0.5, 0.5, 0.2114], ["Si", 0.6667, 0.8333, 0.2114], ["Si", 0.5, 1.0, 0.2114], ["Si", 0.6667, 0.3333, 0.2114], ["Si", 0.8333, 0.6667, 0.2114], ["Si", 0.8333, 0.1667, 0.2114], ["C", 0.1667, 0.6667, 0.2246], ["C", 0.3333, 0.0, 0.2246], ["C", 0.1667, 0.1667, 0.2246], ["C", 0.3333, 0.5, 0.2246], ["C", 0.5, 0.8333, 0.2246], ["C", 0.5, 0.3333, 0.2246], ["C", 0.6667, 0.6667, 0.2246], ["C", 0.8333, 0.0, 0.2246], ["C", 0.6667, 0.1667, 0.2246], ["C", 0.8333, 0.5, 0.2246], ["C", 0.0, 0.8333, 0.2246], ["C", 0.0, 0.3333, 0.2246], ["H", 0.1667, 0.6667, 0.2471], ["H", 0.3333, 0.0, 0.2471], ["H", 0.1667, 0.1667, 0.2471], ["H", 0.3333, 0.5, 0.2471], ["H", 0.5, 0.8333, 0.2471], ["H", 0.5, 0.3333, 0.2471], ["H", 0.6667, 0.6667, 0.2471], ["H", 0.8333, 0.0, 0.2471], ["H", 0.6667, 0.1667, 0.2471], ["H", 0.8333, 0.5, 0.2471], ["H", 0.0, 0.8333, 0.2471], ["H", 0.0, 0.3333, 0.2471], ["O", 0.4997, 0.9947, 0.7202], ["O", 0.0186, 0.0435, 0.7075], ["Zn", 0.0202, 0.6955, 0.9473], ["O", 0.5457, 0.8626, 0.872], ["Zn", 0.6804, 0.0713, 0.8732], ["Zn", 0.3149, 0.8428, 0.7362], ["O", 0.6848, 0.1984, 0.9048], ["Zr", 0.8555, 0.8669, 0.6866], ["O", 0.5246, 0.3247, 0.8586], ["Zr", 0.9939, 0.1879, 0.639], ["Zn", 0.0078, 0.6747, 0.6392], ["Zn", 0.6163, 0.5118, 0.8392], ["Zn", 0.9961, 0.2119, 0.7031], ["O", 0.3159, 0.5108, 0.6623], ["O", 0.8324, 0.667, 0.9656], ["Zn", 0.9725, 0.678, 0.7229], ["O", 0.0953, 0.992, 0.8585], ["Zn", 0.8092, 0.7542, 0.7853], ["Zn", 0.378, 0.6871, 0.8782], ["Zn", 0.8218, 0.2255, 0.8032], ["O", 0.2946, 0.9047, 0.7746], ["Zn", 0.9361, 0.1634, 0.9259], ["O", 0.3557, 0.0764, 0.908], ["Zn", 0.9197, 0.5844, 0.7931], ["Zn", 0.661, 0.0185, 0.638], ["Zn", 0.5034, 0.3489, 0.7286], ["O", 0.8934, 0.4085, 0.7772], ["Zn", 0.1678, 0.0092, 0.6343], ["O", 0.9984, 0.8568, 0.6594], ["O", 0.1609, 0.3402, 0.6093], ["O", 0.1704, 0.1867, 0.6548], ["O", 0.2374, 0.525, 0.7827], ["Zn", 0.0232, 0.1225, 0.8688], ["Zn", 0.017, 0.4098, 0.7467], ["O", 0.9997, 0.0008, 0.9649], ["O", 0.3445, 0.6762, 0.6102], ["O", 0.3699, 0.0928, 0.8213], ["O", 0.657, 0.3505, 0.6103], ["Zn", 0.214, 0.3737, 0.8961], ["O", 0.6634, 0.8425, 0.6096], ["O", 0.8123, 0.7003, 0.712], ["O", 0.3297, 0.6578, 0.9648], ["O", 0.3407, 0.6861, 0.7203], ["Zn", 0.1913, 0.015, 0.6917], ["O", 0.8453, 0.0507, 0.8886], ["Zr", 0.8205, 0.3555, 0.6871], ["Zn", 0.6884, 0.0408, 0.7376], ["Zn", 0.0119, 0.0927, 0.7971], ["Zn", 0.3319, 0.8522, 0.641], ["O", 0.0099, 0.5227, 0.9642], ["Zn", 0.8299, 0.8449, 0.9471], ["Zn", 0.1852, 0.1768, 0.9485], ["O", 0.6745, 0.4518, 0.9113], ["Zn", 0.3338, 0.3391, 0.628], ["Zn", 0.4942, 0.682, 0.6403], ["Zn", 0.5035, 0.1818, 0.6343], ["O", 0.5027, 0.5229, 0.7477], ["Zn", 0.0703, 0.6138, 0.8513], ["O", 0.6834, 0.6963, 0.6573], ["Zn", 0.7181, 0.3058, 0.7532], ["O", 0.0336, 0.3697, 0.9126], ["O", 0.3331, 0.1702, 0.6091], ["O", 0.867, 0.9099, 0.8093], ["Zn", 0.6561, 0.691, 0.7327], ["O", 0.0196, 0.2605, 0.8114], ["O", 0.1201, 0.1613, 0.9111], ["O", 0.1669, 0.3347, 0.9654], ["Zr", 0.817, 0.6411, 0.8949], ["O", 0.3253, 0.2267, 0.7094], ["Zn", 0.4935, 0.6612, 0.9421], ["O", 0.1541, 0.3609, 0.7293], ["O", 0.1673, 0.8435, 0.6113], ["O", 0.6696, 0.3435, 0.7148], ["O", 0.407, 0.4278, 0.8175], ["O", 0.0019, 0.0151, 0.6094], ["O", 0.5041, 0.5111, 0.6097], ["O", 0.6677, 0.1161, 0.7745], ["O", 0.6555, 0.8243, 0.9655], ["O", 0.6703, 0.3277, 0.9663], ["Zn", 0.324, 0.539, 0.747], ["O", 0.5271, 0.2828, 0.7667], ["O", 0.836, 0.1629, 0.9625], ["Zn", 0.3205, 0.2261, 0.8422], ["O", 0.7169, 0.562, 0.8029], ["O", 0.3373, 0.167, 0.9665], ["O", 0.8333, 0.0073, 0.6575], ["O", 0.5051, 0.0103, 0.9651], ["O", 0.8419, 0.2255, 0.7222], ["O", 0.1992, 0.3004, 0.8576], ["O", 0.6901, 0.8733, 0.7177], ["Zn", 0.4671, 0.0895, 0.7793], ["Zn", 0.5216, 0.4405, 0.7848], ["Zn", 0.1935, 0.5831, 0.6909], ["O", 0.0455, 0.7311, 0.8232], ["Zn", 0.5082, 0.8315, 0.6979], ["O", 0.7323, 0.1951, 0.8401], ["O", 0.2327, 0.5911, 0.8481], ["O", 0.9109, 0.5349, 0.8748], ["Zn", 0.1791, 0.1954, 0.7377], ["O", 0.8327, 0.6699, 0.6099], ["Zr", 0.2199, 0.4392, 0.8191], ["Zn", 0.83, 0.8439, 0.6277], ["O", 0.4901, 0.3554, 0.6571], ["O", 0.5003, 0.0127, 0.6113], ["O", 0.1461, 0.0966, 0.7716], ["Zn", 0.7026, 0.8383, 0.8833], ["Zn", 0.6702, 0.1674, 0.9453], ["Zr", 0.6708, 0.5122, 0.6402], ["O", 0.9482, 0.728, 0.7641], ["Zn", 0.1634, 0.4959, 0.9439], ["Zn", 0.5585, 0.1869, 0.8365], ["Zn", 0.1782, 0.5302, 0.6329], ["Zn", 0.2254, 0.8981, 0.813], ["Zn", 0.6497, 0.4802, 0.9495], ["O", 0.5018, 0.506, 0.9656], ["O", 0.1709, 0.6765, 0.6584], ["O", 0.335, 0.0275, 0.662], ["Zn", 0.8687, 0.3683, 0.8963], ["O", 0.0094, 0.5128, 0.611], ["O", 0.5028, 0.8536, 0.6589], ["O", 0.834, 0.5146, 0.6616], ["O", 0.1834, 0.8493, 0.9661], ["O", 0.0041, 0.5206, 0.7131], ["Zn", 0.1557, 0.9898, 0.8974], ["O", 0.7074, 0.7337, 0.9161], ["O", 0.8363, 0.1663, 0.61], ["Zn", 0.9393, 0.8355, 0.8385], ["O", 0.9856, 0.3174, 0.669], ["O", 0.6609, 0.1865, 0.6631], ["O", 0.7537, 0.6992, 0.8592], ["O", 0.0073, 0.7877, 0.9131], ["Zn", 0.4971, 0.1056, 0.6894], ["Zn", 0.3445, 0.0074, 0.9452], ["Zn", 0.1231, 0.918, 0.7586], ["O", 0.346, 0.5671, 0.9104], ["Zn", 0.3236, 0.3524, 0.6804], ["Zn", 0.5296, 0.2528, 0.8971], ["O", 0.1578, 0.8683, 0.7204]]}, "structure_after_r2scan": {"lattice_angstrom": [[9.228, 5.328, 0.0], [-9.228, 5.328, 0.0], [0.0, 0.0, 47.641]], "sites_fractional": [["Si", 0.0003, 0.5018, 0.5765], ["Si", 0.1666, 0.8333, 0.5763], ["Si", 0.9995, 0.0018, 0.5746], ["Si", 0.1641, 0.3347, 0.5744], ["Si", 0.3351, 0.6693, 0.5756], ["Si", 0.3334, 0.1667, 0.5747], ["Si", 0.5007, 0.5023, 0.5751], ["Si", 0.6648, 0.8349, 0.5751], ["Si", 0.4994, 0.0014, 0.5763], ["Si", 0.6655, 0.3355, 0.5759], ["Si", 0.8329, 0.6655, 0.575], ["Si", 0.8328, 0.167, 0.5756], ["C", 0.1674, 0.6679, 0.5627], ["C", 0.3329, 0.9999, 0.5625], ["C", 0.1666, 0.1683, 0.5621], ["C", 0.3331, 0.5012, 0.5625], ["C", 0.4996, 0.8356, 0.5623], ["C", 0.4993, 0.3347, 0.5621], ["C", 0.667, 0.6683, 0.5623], ["C", 0.8325, 0.0007, 0.5619], ["C", 0.6662, 0.1682, 0.5632], ["C", 0.8333, 0.5, 0.5625], ["C", 1.0, 0.834, 0.5627], ["C", 0.9983, 0.3343, 0.5623], ["Si", 0.1668, 0.667, 0.5229], ["Si", 0.3333, 0.9995, 0.5227], ["Si", 0.1666, 0.167, 0.5223], ["Si", 0.3332, 0.5002, 0.5225], ["Si", 0.4997, 0.8339, 0.5226], ["Si", 0.4999, 0.3336, 0.5225], ["Si", 0.6667, 0.6668, 0.5225], ["Si", 0.833, 1.0, 0.5224], ["Si", 0.6665, 0.1669, 0.5229], ["Si", 0.8334, 0.4997, 0.5227], ["Si", 0.0, 0.8332, 0.5227], ["Si", 0.9994, 0.3336, 0.5226], ["C", 0.1667, 0.5, 0.5093], ["C", 0.3333, 0.8333, 0.5093], ["C", 0.1667, 1.0, 0.5093], ["C", 0.3333, 0.3333, 0.5093], ["C", 0.5, 0.6667, 0.5093], ["C", 0.5, 0.1667, 0.5093], ["C", 0.6667, 0.5, 0.5093], ["C", 0.8333, 0.8333, 0.5093], ["C", 0.6667, 1.0, 0.5093], ["C", 0.8333, 0.3333, 0.5093], ["C", 0.0, 0.6667, 0.5093], ["C", 0.0, 0.1667, 0.5093], ["Si", 0.1667, 0.5, 0.4695], ["Si", 0.3333, 0.8333, 0.4695], ["Si", 0.1667, 1.0, 0.4695], ["Si", 0.3333, 0.3333, 0.4695], ["Si", 0.5, 0.6667, 0.4695], ["Si", 0.5, 0.1667, 0.4695], ["Si", 0.6667, 0.5, 0.4695], ["Si", 0.8333, 0.8333, 0.4695], ["Si", 0.6667, 1.0, 0.4695], ["Si", 0.8333, 0.3333, 0.4695], ["Si", 0.0, 0.6667, 0.4695], ["Si", 0.0, 0.1667, 0.4695], ["C", 0.1667, 0.6667, 0.4563], ["C", 0.3333, 0.0, 0.4563], ["C", 0.1667, 0.1667, 0.4563], ["C", 0.3333, 0.5, 0.4563], ["C", 0.5, 0.8333, 0.4563], ["C", 0.5, 0.3333, 0.4563], ["C", 0.6667, 0.6667, 0.4563], ["C", 0.8333, 0.0, 0.4563], ["C", 0.6667, 0.1667, 0.4563], ["C", 0.8333, 0.5, 0.4563], ["C", 0.0, 0.8333, 0.4563], ["C", 0.0, 0.3333, 0.4563], ["Si", 0.1667, 0.6667, 0.4167], ["Si", 0.3333, 0.0, 0.4167], ["Si", 0.1667, 0.1667, 0.4167], ["Si", 0.3333, 0.5, 0.4167], ["Si", 0.5, 0.8333, 0.4167], ["Si", 0.5, 0.3333, 0.4167], ["Si", 0.6667, 0.6667, 0.4167], ["Si", 0.8333, 0.0, 0.4167], ["Si", 0.6667, 0.1667, 0.4167], ["Si", 0.8333, 0.5, 0.4167], ["Si", 0.0, 0.8333, 0.4167], ["Si", 0.0, 0.3333, 0.4167], ["C", 1.0, 0.5, 0.4036], ["C", 0.1667, 0.8333, 0.4036], ["C", 0.0, 0.0, 0.4036], ["C", 0.1667, 0.3333, 0.4036], ["C", 0.3333, 0.6667, 0.4036], ["C", 0.3333, 0.1667, 0.4036], ["C", 0.5, 0.5, 0.4036], ["C", 0.6667, 0.8333, 0.4036], ["C", 0.5, 1.0, 0.4036], ["C", 0.6667, 0.3333, 0.4036], ["C", 0.8333, 0.6667, 0.4036], ["C", 0.8333, 0.1667, 0.4036], ["Si", 1.0, 0.5, 0.3638], ["Si", 0.1667, 0.8333, 0.3638], ["Si", 0.0, 0.0, 0.3638], ["Si", 0.1667, 0.3333, 0.3638], ["Si", 0.3333, 0.6667, 0.3638], ["Si", 0.3333, 0.1667, 0.3638], ["Si", 0.5, 0.5, 0.3638], ["Si", 0.6667, 0.8333, 0.3638], ["Si", 0.5, 1.0, 0.3638], ["Si", 0.6667, 0.3333, 0.3638], ["Si", 0.8333, 0.6667, 0.3638], ["Si", 0.8333, 0.1667, 0.3638], ["C", 0.1667, 0.6667, 0.3506], ["C", 0.3333, 0.0, 0.3506], ["C", 0.1667, 0.1667, 0.3506], ["C", 0.3333, 0.5, 0.3506], ["C", 0.5, 0.8333, 0.3506], ["C", 0.5, 0.3333, 0.3506], ["C", 0.6667, 0.6667, 0.3506], ["C", 0.8333, 0.0, 0.3506], ["C", 0.6667, 0.1667, 0.3506], ["C", 0.8333, 0.5, 0.3506], ["C", 0.0, 0.8333, 0.3506], ["C", 0.0, 0.3333, 0.3506], ["H", 0.1667, 0.6667, 0.3281], ["H", 0.3333, 0.0, 0.3281], ["H", 0.1667, 0.1667, 0.3281], ["H", 0.3333, 0.5, 0.3281], ["H", 0.5, 0.8333, 0.3281], ["H", 0.5, 0.3333, 0.3281], ["H", 0.6667, 0.6667, 0.3281], ["H", 0.8333, 0.0, 0.3281], ["H", 0.6667, 0.1667, 0.3281], ["H", 0.8333, 0.5, 0.3281], ["H", 0.0, 0.8333, 0.3281], ["H", 0.0, 0.3333, 0.3281], ["Si", 0.0001, 0.5014, 0.999], ["Si", 0.1704, 0.8353, 0.0004], ["Si", 0.9983, 0.9971, 0.9996], ["Si", 0.167, 0.3324, 0.9998], ["Si", 0.3306, 0.6636, 0.999], ["Si", 0.3359, 0.1661, 0.0006], ["Si", 0.4985, 0.4986, 0.0001], ["Si", 0.6617, 0.8295, 0.9994], ["Si", 0.5009, 0.9984, 0.9996], ["Si", 0.6674, 0.329, 0.0006], ["Si", 0.8317, 0.6639, 0.0008], ["Si", 0.8358, 0.164, 0.9978], ["C", 0.1664, 0.6662, 0.0129], ["C", 0.3358, 0.0002, 0.0135], ["C", 0.1661, 0.1646, 0.0127], ["C", 0.3326, 0.4987, 0.0131], ["C", 0.4971, 0.8306, 0.0126], ["C", 0.5015, 0.3331, 0.0132], ["C", 0.6658, 0.6654, 0.0132], ["C", 0.8319, 0.9973, 0.0122], ["C", 0.6693, 0.1636, 0.0126], ["C", 0.8332, 0.4982, 0.013], ["C", 0.0001, 0.8317, 0.0128], ["C", 0.9995, 0.3329, 0.0118], ["Si", 0.1667, 0.6664, 0.0526], ["Si", 0.3339, 0.9999, 0.0529], ["Si", 0.1663, 0.1662, 0.0526], ["Si", 0.3332, 0.4999, 0.0527], ["Si", 0.4992, 0.8326, 0.0525], ["Si", 0.5003, 0.3335, 0.0528], ["Si", 0.6664, 0.6665, 0.0528], ["Si", 0.8328, 0.9996, 0.0523], ["Si", 0.6675, 0.1658, 0.0525], ["Si", 0.8335, 0.4997, 0.0528], ["Si", 0.9999, 0.8331, 0.0527], ["Si", 0.9995, 0.3332, 0.0522], ["C", 0.1667, 0.5, 0.0659], ["C", 0.3333, 0.8333, 0.0659], ["C", 0.1667, 1.0, 0.0659], ["C", 0.3333, 0.3333, 0.0659], ["C", 0.5, 0.6667, 0.0659], ["C", 0.5, 0.1667, 0.0659], ["C", 0.6667, 0.5, 0.0659], ["C", 0.8333, 0.8333, 0.0659], ["C", 0.6667, 1.0, 0.0659], ["C", 0.8333, 0.3333, 0.0659], ["C", 0.0, 0.6667, 0.0659], ["C", 0.0, 0.1667, 0.0659], ["Si", 0.1667, 0.5, 0.1057], ["Si", 0.3333, 0.8333, 0.1057], ["Si", 0.1667, 1.0, 0.1057], ["Si", 0.3333, 0.3333, 0.1057], ["Si", 0.5, 0.6667, 0.1057], ["Si", 0.5, 0.1667, 0.1057], ["Si", 0.6667, 0.5, 0.1057], ["Si", 0.8333, 0.8333, 0.1057], ["Si", 0.6667, 1.0, 0.1057], ["Si", 0.8333, 0.3333, 0.1057], ["Si", 0.0, 0.6667, 0.1057], ["Si", 0.0, 0.1667, 0.1057], ["C", 0.1667, 0.6667, 0.1189], ["C", 0.3333, 0.0, 0.1189], ["C", 0.1667, 0.1667, 0.1189], ["C", 0.3333, 0.5, 0.1189], ["C", 0.5, 0.8333, 0.1189], ["C", 0.5, 0.3333, 0.1189], ["C", 0.6667, 0.6667, 0.1189], ["C", 0.8333, 0.0, 0.1189], ["C", 0.6667, 0.1667, 0.1189], ["C", 0.8333, 0.5, 0.1189], ["C", 0.0, 0.8333, 0.1189], ["C", 0.0, 0.3333, 0.1189], ["Si", 0.1667, 0.6667, 0.1586], ["Si", 0.3333, 0.0, 0.1586], ["Si", 0.1667, 0.1667, 0.1586], ["Si", 0.3333, 0.5, 0.1586], ["Si", 0.5, 0.8333, 0.1586], ["Si", 0.5, 0.3333, 0.1586], ["Si", 0.6667, 0.6667, 0.1586], ["Si", 0.8333, 0.0, 0.1586], ["Si", 0.6667, 0.1667, 0.1586], ["Si", 0.8333, 0.5, 0.1586], ["Si", 0.0, 0.8333, 0.1586], ["Si", 0.0, 0.3333, 0.1586], ["C", 1.0, 0.5, 0.1717], ["C", 0.1667, 0.8333, 0.1717], ["C", 0.0, 0.0, 0.1717], ["C", 0.1667, 0.3333, 0.1717], ["C", 0.3333, 0.6667, 0.1717], ["C", 0.3333, 0.1667, 0.1717], ["C", 0.5, 0.5, 0.1717], ["C", 0.6667, 0.8333, 0.1717], ["C", 0.5, 1.0, 0.1717], ["C", 0.6667, 0.3333, 0.1717], ["C", 0.8333, 0.6667, 0.1717], ["C", 0.8333, 0.1667, 0.1717], ["Si", 1.0, 0.5, 0.2114], ["Si", 0.1667, 0.8333, 0.2114], ["Si", 0.0, 0.0, 0.2114], ["Si", 0.1667, 0.3333, 0.2114], ["Si", 0.3333, 0.6667, 0.2114], ["Si", 0.3333, 0.1667, 0.2114], ["Si", 0.5, 0.5, 0.2114], ["Si", 0.6667, 0.8333, 0.2114], ["Si", 0.5, 1.0, 0.2114], ["Si", 0.6667, 0.3333, 0.2114], ["Si", 0.8333, 0.6667, 0.2114], ["Si", 0.8333, 0.1667, 0.2114], ["C", 0.1667, 0.6667, 0.2246], ["C", 0.3333, 0.0, 0.2246], ["C", 0.1667, 0.1667, 0.2246], ["C", 0.3333, 0.5, 0.2246], ["C", 0.5, 0.8333, 0.2246], ["C", 0.5, 0.3333, 0.2246], ["C", 0.6667, 0.6667, 0.2246], ["C", 0.8333, 0.0, 0.2246], ["C", 0.6667, 0.1667, 0.2246], ["C", 0.8333, 0.5, 0.2246], ["C", 0.0, 0.8333, 0.2246], ["C", 0.0, 0.3333, 0.2246], ["H", 0.1667, 0.6667, 0.2471], ["H", 0.3333, 0.0, 0.2471], ["H", 0.1667, 0.1667, 0.2471], ["H", 0.3333, 0.5, 0.2471], ["H", 0.5, 0.8333, 0.2471], ["H", 0.5, 0.3333, 0.2471], ["H", 0.6667, 0.6667, 0.2471], ["H", 0.8333, 0.0, 0.2471], ["H", 0.6667, 0.1667, 0.2471], ["H", 0.8333, 0.5, 0.2471], ["H", 0.0, 0.8333, 0.2471], ["H", 0.0, 0.3333, 0.2471], ["O", 0.4898, 0.9548, 0.7205], ["O", 0.0115, 0.02, 0.7077], ["Zn", 0.0167, 0.6872, 0.9476], ["O", 0.5426, 0.8461, 0.8712], ["Zn", 0.6737, 0.0568, 0.8734], ["Zn", 0.3014, 0.7987, 0.734], ["O", 0.6784, 0.1848, 0.9048], ["Zr", 0.8534, 0.8477, 0.6862], ["O", 0.5062, 0.2948, 0.8576], ["Zr", 0.9922, 0.1746, 0.6391], ["Zn", 0.0064, 0.6597, 0.6398], ["Zn", 0.5976, 0.484, 0.8386], ["Zn", 0.9892, 0.1921, 0.7039], ["O", 0.3182, 0.4902, 0.6618], ["O", 0.83, 0.6606, 0.9655], ["Zn", 0.9662, 0.6427, 0.7222], ["O", 0.083, 0.9746, 0.8596], ["Zn", 0.8033, 0.7191, 0.7864], ["Zn", 0.3758, 0.668, 0.8765], ["Zn", 0.8166, 0.1922, 0.8031], ["O", 0.291, 0.8657, 0.7734], ["Zn", 0.9367, 0.1536, 0.9278], ["O", 0.3484, 0.0614, 0.9077], ["Zn", 0.9074, 0.549, 0.7936], ["Zn", 0.6604, 0.002, 0.6358], ["Zn", 0.4963, 0.2945, 0.7278], ["O", 0.889, 0.3757, 0.7784], ["Zn", 0.1663, 0.9977, 0.6336], ["O", 0.9964, 0.839, 0.6587], ["O", 0.1581, 0.3337, 0.6097], ["O", 0.1679, 0.1713, 0.6546], ["O", 0.2157, 0.4891, 0.7799], ["Zn", 0.0158, 0.1098, 0.8704], ["Zn", 0.0428, 0.4097, 0.7516], ["O", 0.9958, 0.9962, 0.9646], ["O", 0.3429, 0.6715, 0.6103], ["O", 0.3459, 0.0497, 0.8247], ["O", 0.6556, 0.3423, 0.6102], ["Zn", 0.2138, 0.3603, 0.8962], ["O", 0.6622, 0.8363, 0.6096], ["O", 0.8181, 0.676, 0.7093], ["O", 0.3238, 0.6519, 0.9645], ["O", 0.329, 0.6423, 0.7194], ["Zn", 0.1936, 0.989, 0.6913], ["O", 0.8383, 0.0395, 0.8898], ["Zr", 0.8117, 0.3308, 0.6872], ["Zn", 0.6829, 0.9964, 0.7354], ["Zn", 0.009, 0.0625, 0.7967], ["Zn", 0.3248, 0.8296, 0.6378], ["O", 0.0057, 0.5144, 0.9642], ["Zn", 0.8253, 0.8351, 0.9478], ["Zn", 0.1836, 0.1696, 0.949], ["O", 0.6627, 0.4371, 0.9108], ["Zn", 0.3329, 0.3344, 0.6283], ["Zn", 0.4943, 0.6693, 0.6389], ["Zn", 0.4991, 0.1705, 0.6347], ["O", 0.498, 0.4809, 0.7466], ["Zn", 0.0647, 0.5873, 0.8513], ["O", 0.6794, 0.6832, 0.6571], ["Zn", 0.7276, 0.2711, 0.7515], ["O", 0.0344, 0.3583, 0.9127], ["O", 0.3321, 0.1652, 0.6093], ["O", 0.8605, 0.8801, 0.8086], ["Zn", 0.6533, 0.6365, 0.7293], ["O", 0.0174, 0.2303, 0.8111], ["O", 0.1172, 0.1489, 0.9114], ["O", 0.1651, 0.3278, 0.9653], ["Zr", 0.8111, 0.6222, 0.8942], ["O", 0.3163, 0.1956, 0.7094], ["Zn", 0.4852, 0.6519, 0.943], ["O", 0.1433, 0.3235, 0.7306], ["O", 0.166, 0.8344, 0.611], ["O", 0.6871, 0.3473, 0.717], ["O", 0.4071, 0.4168, 0.8145], ["O", 0.9999, 0.0069, 0.6094], ["O", 0.5033, 0.506, 0.6101], ["O", 0.6733, 0.0768, 0.7727], ["O", 0.6519, 0.8189, 0.965], ["O", 0.6698, 0.3238, 0.9662], ["Zn", 0.3248, 0.499, 0.7459], ["O", 0.5259, 0.2378, 0.7663], ["O", 0.8343, 0.1589, 0.9627], ["Zn", 0.2908, 0.1688, 0.847], ["O", 0.7076, 0.5258, 0.8028], ["O", 0.3382, 0.1634, 0.9662], ["O", 0.8324, 0.9925, 0.6574], ["O", 0.5029, 0.0042, 0.965], ["O", 0.8168, 0.1831, 0.7188], ["O", 0.1965, 0.2812, 0.8574], ["O", 0.6777, 0.8256, 0.7169], ["Zn", 0.4728, 0.0399, 0.7734], ["Zn", 0.5172, 0.3958, 0.7838], ["Zn", 0.179, 0.5421, 0.6892], ["O", 0.0373, 0.7034, 0.8229], ["Zn", 0.4968, 0.7764, 0.6972], ["O", 0.7169, 0.1683, 0.8385], ["O", 0.229, 0.5678, 0.8462], ["O", 0.9064, 0.5133, 0.875], ["Zn", 0.1668, 0.1567, 0.7375], ["O", 0.8288, 0.6602, 0.6099], ["Zr", 0.2177, 0.4125, 0.8181], ["Zn", 0.8286, 0.8324, 0.6272], ["O", 0.4913, 0.3419, 0.657], ["O", 0.499, 0.0035, 0.6112], ["O", 0.1404, 0.0586, 0.7715], ["Zn", 0.6978, 0.8249, 0.8844], ["Zn", 0.6679, 0.162, 0.9458], ["Zr", 0.6722, 0.4993, 0.6402], ["O", 0.9383, 0.6919, 0.7637], ["Zn", 0.1569, 0.4857, 0.9446], ["Zn", 0.541, 0.1572, 0.8347], ["Zn", 0.174, 0.5154, 0.6314], ["Zn", 0.2209, 0.8621, 0.8111], ["Zn", 0.6466, 0.4733, 0.9494], ["O", 0.4997, 0.5008, 0.9655], ["O", 0.169, 0.6553, 0.6583], ["O", 0.3297, 0.0028, 0.6608], ["Zn", 0.8653, 0.3503, 0.8973], ["O", 0.0063, 0.5066, 0.6106], ["O", 0.4991, 0.8423, 0.6599], ["O", 0.832, 0.4952, 0.6615], ["O", 0.1784, 0.8444, 0.9659], ["O", 0.0039, 0.4882, 0.7151], ["Zn", 0.1459, 0.9689, 0.8987], ["O", 0.7147, 0.7258, 0.9158], ["O", 0.8377, 0.1599, 0.6102], ["Zn", 0.9347, 0.8121, 0.8387], ["O", 0.9892, 0.3056, 0.6697], ["O", 0.6556, 0.1666, 0.6626], ["O", 0.7456, 0.6732, 0.8583], ["O", 0.0055, 0.7678, 0.9118], ["Zn", 0.491, 0.0247, 0.6841], ["Zn", 0.342, 0.0006, 0.9456], ["Zn", 0.1157, 0.8806, 0.7581], ["O", 0.3485, 0.5547, 0.9094], ["Zn", 0.3223, 0.3268, 0.6806], ["Zn", 0.5228, 0.238, 0.8967], ["O", 0.1517, 0.8379, 0.7197]]}, "definitions": "The barrier for holes is the channel's valence edge less the insulator's, and that for electrons is the insulator's conduction edge less the channel's. By our own rule, the glass's valence edge passes over one filled level for every 20 anions, which in oxides usually puts it 0.2 to 0.7 eV under the highest, and with nitrogen can put it further. Its conduction edge passes over up to as many empty levels that are spread over fewer than ten atoms.", "run_times": ["r²SCAN and HSE06 on the channel's crystal (8 atoms): 8 s on 16 vCPUs (Intel Xeon).", "melt, quench and vibrations of the glass with PET-MAD, 6 runs (134 atoms): 2,871 to 3,085 s each on 4 vCPUs (AMD EPYC).", "r²SCAN relaxation of the glass in the DFT code, 6 runs (134 atoms): 192 to 820 s each on 16 vCPUs (AMD EPYC, Intel Xeon).", "levels of the glass in the DFT code, once with HSE06 and twice with dielectric-dependent PBE0, 6 runs (134 atoms): 472 to 1,155 s each on 16 vCPUs (AMD EPYC, Intel Xeon).", "melt and quench of the insulator on the channel with PET-MAD, 10 runs (306 atoms): 1,119 to 6,105 s each on 16 vCPUs (AMD EPYC, Intel Xeon).", "r²SCAN relaxation of the stack in the DFT code, 10 runs (402 atoms): 207 to 806 s each on 16 vCPUs (AMD EPYC, Intel Xeon)."]}